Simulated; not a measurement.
{"formula": "Rb4Mg3H10", "space_group": "Cmce", "property": "point defect", "of": {"defect": "Rb vacancy", "site": ["Rb", "8f", 0, 0.243, 0.1042]}, "method": {"name": "r²SCAN supercell at one k-point, searched from several starting structures in PBEsol, corrected for its size, and set against HSE06's band edges", "program": "VASP 6.6.1, with our DFT code for the band edges and the permittivity, and pydefect 0.10.1 for the correction"}, "notes": ["Charges from +1 to −1 were calculated, in a supercell of 102 atoms whose images lie 11.4 Å apart. There, at one mean-value k-point, away from Γ, VASP relaxed nine defect structures with PBEsol, and then, with r²SCAN, the best at each charge that the defect held. A relaxation stops, often at its first step in the second functional, once it is predicted to gain under 4 meV more in the first or 8 meV in the second, and that gain is counted. One that runs out of steps may have up to 50 meV left. The size correction (after Kumagai and Oba) uses a static permittivity of 6.8 to 10.8 by axis. Of two sites it is on the one that is lowest at a charge of −1, by 0.03 eV in PBEsol. Its other charges were started only there, and on another site its levels may differ.", "The remaining notes are on the crystal's structure and ground state.", "The gap in r²SCAN is typically 20 to 30% too narrow, by our tests."], "caution": "Some of these results are doubtful; see the notes after them.", "values": {"host_band_gap_eV": 4.46, "stable_charges": [1, -1], "transition_levels": [{"charges": "+1/-1", "above_valence_band_eV": 1.69, "below_conduction_band_eV": 2.78}], "formation_energy_with_fermi_level_at_valence_band_top_eV": {"+1": 0.8, "-1": 4.17}, "formation_energy_with_fermi_level_in_mid_gap_eV": 1.94, "growth_for_these_energies": {"chemical_potentials_from_elements_at_0_K_eV": {"Rb": -0.05}, "in_equilibrium_with": ["elemental Mg", "solid Rb₂MgH₄ (structure by analogy)"]}}, "structure": {"cell": {"a": 6.004, "b": 14.091, "c": 13.393}, "sites": [["Rb", "8f", 0, 0.04, 0.3611], ["Rb", "8f", 0, 0.243, 0.1042], ["Mg", "4a", 0, 0, 0], ["Mg", "8f", 0, 0.1239, 0.844], ["H", "8e", 0.25, 0.3856, 0.25], ["H", "8f", 0, 0.0252, 0.1447], ["H", "8f", 0, 0.2426, 0.3554], ["H", "16g", 0.2135, 0.0988, 0.9616]], "relaxed_in": "r²SCAN", "starting_structure": "a calculated one from the Materials Project"}, "ground_state": {"method": "r²SCAN", "program": "our DFT code", "energy_above_hull_meV_per_atom": 0, "magnetic_order": "none"}, "notes_on_the_results": {"notes": ["Aligned by the mean electrostatic potential, HSE06's valence-band top lies 0.39 eV below r²SCAN's, and its conduction-band bottom 0.12 eV above r²SCAN's, whose gap is 3.95 eV with the supercell's settings. Unless it is said below, a deep level stays put while those edges move, so its depth changes by that edge's shift.", "The level (+1/−1) takes more than one electron at once (negative U), and there the charge 0 lies 0.62 eV higher with its hole self-trapped (and its self-interaction taken out).", "At a charge of −1, its 11 nearest H (at first 2.95 to 3.36 Å away) move about 0.15 Å outwards. At a charge of +1, one H atom nearby moves 3.1 Å, into the empty site, and then has 1 H at 0.73 Å, while 2 other H atoms move 2.2 to 3.1 Å towards the site.", "By these energies the crystal can't form from H₂ at 1000 K and 1 bar (−0.71 eV for H), so the growth that needs the least of that gas is taken, whether or not it is the best.", "At a charge of 0 the hole is trapped on the sites of two H that were 2.55 Å apart and have joined into H₂, and its level is taken to move with the valence-band top. The orbital beside those two H is unlike the valence band's, so a better functional would move the two differently, and the energy is less certain than usual. Zero-point motion, which is large for H, is left out.", "These further numbers aren't settled. The distortion that traps the hole costs 2.88 eV, so that its light would peak at 0.51 eV.", "With the Fermi level at the valence-band top, the formation energy is 3.10 eV at a charge of 0. By these runs that charge is never stable.", "With the Fermi level less than 0.29 eV below the conduction-band bottom its energy is below zero, so it would form until it had pushed the Fermi level back.", "Only the nearest neighbours are listed, so longer bonds may be left out. HSE06 often makes so wide a gap too narrow, by a few tenths of an eV or, in the widest, by over 2 eV, so levels may lie further from one edge or both than is given, and one just inside the true gap may be missed. The edges' error also passes into the formation energies of charged states, and of those with a shallow or localised carrier."], "on_the_method": {"known_error": "This sort of defect wasn't checked systematically, but donors' levels deeper than 0.1 eV were 0.4 eV from measured ones on average, and anion vacancies' 0.6 eV; formation energies were 0.5 eV off for Schottky and Frenkel pairs, nearly all in halides, and a like calculation of neutral oxygen vacancies was 0.8 eV off."}}, "run_times": {"this_property": ["Our DFT code, r²SCAN single point (34 atoms, 16 k-points): 17 s on 4 vCPUs (Intel Xeon).", "Our DFT code, HSE06 single point with band energies (34 atoms, 12 k-points, bands at 4 k-points): 3.0 min on 16 vCPUs (Intel Xeon).", "Our DFT code, r²SCAN single point with band energies (34 atoms, 40 k-points, bands at 4 k-points): 16 s on 16 vCPUs (Intel Xeon).", "Our DFT code, r²SCAN DFPT Γ-point phonons, permittivity and Born charges with their ground state (34 atoms, 16 k-points, further k-points of its own for the field's response): 1.7 min on 16 vCPUs (Intel Xeon).", "pydefect, finite-size charge corrections, 33 runs: 2 to 4 s each on 4 vCPUs, summing to 81 s.", "Its runs, timed or not, include those on the perfect crystal, and any on an element, but not those behind its hull of competing phases."]}}